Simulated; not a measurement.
{"formula": "Ag2CrO4", "space_group": "Pnma", "property": "the band gap in LAK, TASK, mTASK or HLE17, semilocal stand-ins for a hybrid", "method": {"name": "a meta-GGA made for gaps, starting from the crystal as relaxed in r²SCAN", "program": "VASP 6.6.1", "settings": {"functional": "LAK"}, "run_in": "LAK", "in_general": "Each meta-GGA is self-consistent on the ground state's structure and magnetic order, without spin–orbit coupling. Against measured gaps, our mean signed errors for s–p semiconductors and for insulators over 4.5 eV were: TASK +0.1 and −0.5 eV, mTASK +0.4 and +0.5, LAK −0.2 and −2.4, HLE17 −0.3 and −1.7, and r²SCAN −0.6 and −2.5. All were low for oxides with empty d shells, and TASK averaged −0.7 in oxides and fluorides. VASP gives the levels, and our own scripts find the band edges. Any check in GPAW calls Libxc through a wrapper of our own for LAK and HLE17, and makes some of its PAW files afresh."}, "structure": {"cell": {"a": 10.028, "b": 6.942, "c": 5.51}, "sites": [["Ag", "4a", 0, 0, 0], ["Ag", "4c", 0.1355, 0.25, 0.5086], ["Cr", "4c", 0.3176, 0.25, 0.0223], ["O", "4c", 0.1534, 0.25, 0.0782], ["O", "4c", 0.3496, 0.25, 0.729], ["O", "8d", 0.1152, 0.5566, 0.6482]], "relaxed_in": "r²SCAN", "starting_structure": "a measured one from the Crystallography Open Database"}, "values": {"band_gap_in_LAK_in_eV": 1.58, "excess_of_the_least_direct_gap_over_the_band_gap_in_LAK_in_eV": 0.09}, "notes_on_the_results": {"notes": ["Band gap in LAK, by VASP, on the structure that r²SCAN gave: 1.58 eV, indirect, from Γ to the zone-boundary point k = (0, 0.5, 0.5). The least direct gap is 1.67 eV, at a point near k = (0, 0, 0.29). Here k is in the reciprocal axes of the conventional cell.", "Band gap in r²SCAN itself, by our DFT code in the ground state: 1.49 eV, indirect, from Γ to the zone-boundary point k = (0, 0.5, 0.5)."]}, "run_times": {"this_calculation": ["VASP, LAK ground state and band-edge search (28 atoms, 24 k-points): 49 min on 16 vCPUs (AMD EPYC)."]}}